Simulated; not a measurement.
{"fragment": "Zr(CH3NCH2)(N(CH3)2)2Cp", "formula": "ZrC11H22N3", "abbreviations": {"Cp": "cyclopentadienyl, C5H5"}, "face": "ZrSi₂(021)", "about": "Part of a network of reactions for the thermal atomic layer deposition of ZrSi2 on itself. The slab was cut from the crystal at rev-vdW-DF2's lattice (a = 3.698, b = 14.789, c = 3.674 Å), and is 8.9 Å thick, with its lowest 56% of atoms held and Si outermost. In rev-vdW-DF2 it had the lowest surface energy, by only 2.8%, of 36 endings of 9 low-index faces that aren't polar, each in its smallest cell, at chemical potentials midway between those of the film's equilibria with its two neighbouring solids. In rev-vdW-DF2's tests of this slab with Cl, CO and an adatom, a finer k-mesh than the energies' moved an energy of adsorption by up to 0.02 eV (1.3%), a wider cell (where the site was the same) by 0.03 eV (2.3%), and more held layers by 0.10 eV (7.1%), where the percentages are of those energies' mean size. By rev-vdW-DF2's static energies this ending would take up more Si even at the film's Si-poor limit, so a lone fragment here binds to a face that would probably be partly covered.", "method": "Plane-wave PAW DFT. rev-vdW-DF2 made the structures and vibrations, from starts that learned potentials proposed, and r²SCAN+rVV10, optB88-vdW and RPBE are single points on those structures. optB88-vdW is close kin to rev-vdW-DF2, so their agreement shows little, and RPBE has no dispersion, so it binds large fragments too weakly. A star marks what is adsorbed. Each fragment is alone in its cell on a clean face, where a film that grows is crowded and rough. Energies are electronic, with no zero-point energy unless they say so. The slab is Zr30Si60, with its lowest 50 atoms held, in a cell of 1.53 nm² by 27.5 Å, with a dipole correction. Its k-mesh is 2×2 shifted for structures and 2×2 shifted for energies, which are extrapolated from a Gaussian smearing of 0.2 eV. Each energy had a search for lower electronic states. rev-vdW-DF2's also tested for a magnet, and the other methods have spin only where it found one. Free molecules and solids were relaxed in rev-vdW-DF2 too, in cells and meshes of their own, and each method has one cutoff for them and the slab. Atoms count as bonded within 1.22 times the sum of their covalent radii plus 0.1 Å, and hollows of different stacking aren't told apart. Wavenumbers are with the slab held still, so by the reduced mass the stretch of a bond to one of its atoms is too low, by up to about half where that atom is much the lighter.", "search": "The learned potential PET-MAD relaxed 112 starts, which were made by docking it at random sites. It then tried 96 changes to the lowest. Another learned potential relaxed 144 more starts. DFT relaxed 4 of the proposed structures.", "known_errors": ["Against 9 binding energies of H, O and small molecules on Ru, Rh and Ir, derived from measurements, the mean absolute error was 0.33 eV (29% of the mean size) in rev-vdW-DF2, 0.49 (43%) in r²SCAN+rVV10, 0.33 (29%) in optB88-vdW and 0.29 (25%) in RPBE. In rev-vdW-DF2, all of them were too strong. RPBE's error is mostly that of NH₃ and two alkanes, which it binds too weakly or not at all. In rev-vdW-DF2, 7 differences between them of over 0.2 eV (0.61 on average) were 25% off, and 100% had the right sign. So rev-vdW-DF2 missed our pass mark (0.2 eV and 25%, with differences under 50% off and 85% right in sign). Trends between faces are barely tested. No measured case had a halogen, a precursor or a large ligand, or was on Mo or a compound.", "In all 26 whole reactions that were checked against tabulated enthalpies (of metal halides, carbonyls and RuO₄), all four methods put the way from the gaseous precursor to the film too far uphill, by a mean 1.6 to 1.9 eV a molecule (47% to 57% of the mean size). Their spread doesn't show this error, and how it's shared among the steps is unknown.", "A random 75 early fragments were searched again, about three times as hard and from another seed. In rev-vdW-DF2 that found a state over 0.1 eV lower (3% of a mean formation energy) in 6 of them, by at most 0.8 eV. The larger ones among them had had about 50 to 65 starts on PET-MAD, where later ones have 112."], "first_starts_that_became_something_else_on_PET-MAD": {"Zr(CH3NCH2)(N(CH3)2)(Cp)* + N(CH3)2*": 9, "Zr(N(CH3)2)2(Cp)* + CH3NCH2*": 4, "Zr(CH3N(CH3)CH2NCH3)(N(CH3)2)(Cp)*": 2}, "formation_energy_eV": {"reaction": "Zr(solid) + 11 CH4(g) + 3 NH3(g) → Zr(CH3NCH2)(N(CH3)2)2(Cp)* + 15.5 H2(g)", "rev-vdW-DF2": 7.19, "r²SCAN+rVV10": 8.28, "optB88-vdW": 6.88, "RPBE": 12.15, "range": "5.27 eV, 61% of their mean size (1.40 eV without RPBE)", "signs": "agree"}, "in_rev-vdW-DF2": {"bonded": "Zr to 2 Si and 1 Zr; C to 1 Si; N to 1 Zr; N to 1 Si (×2)", "bonds_to_the_slab_Å": {"Zr1–Si(s)": [2.96, 3.04], "Zr1–Zr(s)": [3.34], "C2–Si(s)": [1.95], "N5–Zr(s)": [2.47], "N14–Si(s)": [1.99], "N23–Si(s)": [1.95]}, "own_bonds_Å": {"Zr1–N5": 2.12, "C2–N5": 1.46, "Zr1–C6": 2.84, "N5–C6": 1.46, "Zr1–N14": 2.29, "C10–N14": 1.48, "N14–C15": 1.47, "Zr1–N23": 2.32, "C19–N23": 1.48, "N23–C24": 1.48, "Zr1–C28": 2.59, "Zr1–C30": 2.59, "C28–C30": 1.42, "Zr1–C32": 2.58, "C30–C32": 1.41, "Zr1–C34": 2.6, "C32–C34": 1.42, "Zr1–C36": 2.6, "C28–C36": 1.42, "C34–C36": 1.41}, "bader_charge_e": -1.07, "bader_charges_e": {"Zr1": 2.02, "C2": -0.3, "N5": -1.2, "C6": 0.27, "C10": 0.31, "N14": -1.32, "C15": 0.27, "C19": 0.29, "N23": -1.35, "C24": 0.29, "C28": -0.15, "C30": -0.12, "C32": -0.15, "C34": -0.13, "C36": -0.14}, "work_function_eV": {"clean": 4.93, "with_it": 3.42}, "d_band_centre_of_the_bonded_atoms_when_clean_eV": 1.31, "largest_move_of_a_slab_atom_Å": 0.23, "poses_and_their_eV_above_it_on_the_structures_mesh": [["Zr to 2 Si and 1 Zr; C to 1 Si; N to 1 Zr; N to 1 Si (×2)", 0.0], ["Zr to 1 Si and 1 Zr; C to 1 Si; N to 1 Zr; N to 1 Si", 0.16], ["Zr to 3 Si and 1 Zr; C to 1 Si; N to 1 Si (×2)", 0.37], ["Zr to 1 Si and 2 Zr; C to 1 Si; N to 1 Zr; N to 1 Si (×2)", 0.42]], "structure_Å": "Zr1 0.00 0.00 2.32; C2 -1.77 -2.59 1.23; H3 -2.41 -2.98 2.05; H4 -0.82 -3.15 1.24; N5 -1.52 -1.16 1.38; C6 -2.75 -0.48 1.78; H7 -3.45 -0.38 0.93; H8 -2.56 0.55 2.11; H9 -3.27 -1.02 2.59; C10 -1.58 2.94 2.77; H11 -2.55 2.47 2.54; H12 -1.43 2.96 3.86; H13 -1.63 3.98 2.41; N14 -0.47 2.23 2.10; C15 0.77 2.96 2.38; H16 0.69 4.02 2.07; H17 1.02 2.93 3.46; H18 1.61 2.55 1.80; C19 3.30 0.38 2.52; H20 3.33 0.46 3.62; H21 3.15 1.37 2.08; H22 4.28 0.02 2.16; N23 2.24 -0.56 2.09; C24 2.60 -1.90 2.59; H25 3.57 -2.20 2.16; H26 2.69 -1.90 3.68; H27 1.86 -2.65 2.27; C28 -1.36 0.20 4.51; H29 -2.30 0.75 4.49; C30 -1.20 -1.19 4.28; H31 -1.99 -1.90 4.05; C32 0.17 -1.50 4.41; H33 0.60 -2.49 4.30; C34 0.86 -0.31 4.75; H35 1.92 -0.22 4.96; C36 -0.08 0.74 4.81; H37 0.13 1.77 5.07; Zr(s) -0.69 -0.64 -0.89; Si(s) -0.86 1.97 0.16; Si(s) 1.93 -0.64 0.17; Si(s) -2.55 -2.89 -0.53"}, "run_times": ["a search for a fragment's poses with the learned potential PET-MAD (127 atoms): 1,335 s on 16 vCPUs (AMD EPYC).", "relaxations with a learned potential, and not DFT (127 atoms): 30 s on one shared H100.", "rev-vdW-DF2 relaxation of a slab, 5 runs (90 to 127 atoms): 52 to 853 s each on 16 vCPUs (AMD EPYC, Intel Xeon).", "rev-vdW-DF2 single point on a slab, with a search for lower electronic states, 3 runs (90 to 127 atoms): 38 to 322 s each on 16 vCPUs (AMD EPYC, Intel Xeon).", "r²SCAN+rVV10 single point on a slab, with a search for lower electronic states, 2 runs (90 to 127 atoms): 124 to 129 s each on 16 vCPUs (AMD EPYC).", "optB88-vdW single point on a slab, with a search for lower electronic states, 2 runs (90 to 127 atoms): 42 to 85 s each on 16 vCPUs (AMD EPYC, Intel Xeon).", "RPBE single point on a slab, with a search for lower electronic states, 2 runs (90 to 127 atoms): 25 to 39 s each on 16 vCPUs (AMD EPYC).", "rev-vdW-DF2 force constants of an adsorbate by finite differences in the DFT code, 7 runs (127 atoms): 741 to 1,111 s each on 16 vCPUs (AMD EPYC, Intel Xeon)."]}